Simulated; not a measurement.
{"formula": "ZrNbGeC", "space_group": "P-3m1", "property": "plasma frequency and Fermi velocity", "method": {"name": "r²SCAN", "program": "The DFT code and BoltzTraP2 26.3.1", "known_error": "In our tests on 28 metals, its plasma frequencies missed the measured ones by 13% in the median and were mostly too high, most of all in the magnets Fe and FeSn, at 1.7 and 2.6 times the measured."}, "notes": ["BoltzTraP2 interpolated the bands from 1390 irreducible k-points. The sums over the Fermi surface are at 300 K, without spin–orbit coupling. The plasma frequency is Drude's, unscreened. All electrons are taken to have one mean free path λ, which isn't calculated. Correlations that make electrons heavier are left out."], "structure": {"cell": {"a": 3.297, "c": 13.109}, "sites": [["Zr", "2d", "1/3", "2/3", 0.0985], ["Nb", "2d", "1/3", "2/3", 0.4129], ["Ge", "2d", "1/3", "2/3", 0.7389], ["C", "1a", 0, 0, 0], ["C", "1b", 0, 0, 0.5]], "relaxed_in": "r²SCAN", "starting_structure": "a calculated one from the Open Quantum Materials Database"}, "values": {"plasma_frequency_eV": 4.14, "rms_fermi_velocity_1e5_m_per_s": 5.33, "resistivity_times_mean_free_path_1e-16_ohm_m2": 16.1, "lowest_plasma_frequency_eV": 3.26, "highest_plasma_frequency_eV": 4.52, "resistivity_times_mean_free_path_along_best_axis_1e-16_ohm_m2": 13.4, "resistivity_times_mean_free_path_along_worst_axis_1e-16_ohm_m2": 27.1}, "ground_state": {"method": "r²SCAN", "program": "dft", "energy_above_hull_meV_per_atom": 53, "magnetic_order": "none"}, "notes_on_the_results": {"notes": ["The plasma frequency is 4.52 eV in the ab plane and 3.26 along c, with a root mean square of 4.14. On their own k-mesh, these sums have 0.36 states per eV and atom at the Fermi level.", "The resistivity times λ is 13.4 × 10⁻¹⁶ Ω m² in the ab plane and 27.1 along c, with a harmonic mean of 16.1."]}, "run_times": {"this_property": ["r²SCAN single point with band energies (8 atoms, 432 k-points, bands at 88 k-points): 16 s on 4 vCPUs (AMD EPYC).", "r²SCAN single point with band energies, 6 runs (8 atoms, 432 k-points): from 7 s (bands at 198 k-points) to 18 s (bands at 1,390 k-points) on 16 vCPUs (AMD EPYC), summing to 71 s.", "BoltzTraP2, band interpolation and Boltzmann transport, 4 runs (8 atoms, 5 bands): from 4 s (198 irreducible k-points) to 14 s (1,390 irreducible k-points) on 4 vCPUs (AMD EPYC), summing to 30 s.", "Together these used 22 vCPU-minutes."]}}